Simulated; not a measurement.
{"material": "amorphous HfO₂ on monolayer MoSe₂", "family": "amorphous insulators on monolayer channels", "design": {"channel": "MoSe2", "host": "Hf", "guest": null, "share": 0.3, "nitrogen": 0}, "what": "one periodic stack of amorphous HfO₂ and monolayer MoSe₂, with two interfaces", "formula": "Hf39Mo12H8O82Se24", "method": "A stack is periodic, with one perfect trigonal prismatic sheet of 12 formula units between the two faces of a film of the insulator. The film was melted and quenched alone by the learned potential PET-MAD, with every mass set to 25 u, and four hydrogens on each face, which extra anions balance (two H₂O in an oxide). Restraints kept it within 21 Å, the anions apart, and each hydrogen on an anion near its face. That potential, with D3's dispersion, laid the sheet on the film and set the stack's height. Then r²SCAN+rVV10 relaxed its atoms for up to about eight steps at Γ, and r²SCAN at one other k-point lined up the sheet and the film's middle by the potentials at their atoms. The insulator's edges are medians over 6 cells of the glass alone, which PET-MAD quenched and r²SCAN relaxed. They are from PBE0 with 1/ε∞ of exact exchange, in one snapshot of PET-MAD's zero-point and 300 K vibrations. The sheet is cut from the 2H crystal, as r²SCAN+rVV10 relaxes that. Its edges are the free sheet's in HSE06, each moved as spin–orbit coupling moves r²SCAN's. The code is our DFT code, but for the crystal, the spin–orbit shifts and the glass's ε∞, which are VASP's.", "check_against_measurements": {"summary": "This method failed its check, against 20 barriers for holes by photoemission on MoS₂ and WS₂ of one or more layers. A change of insulator was 1.31 eV off (root mean square), where 0.5 was allowed and predicting no change gives 1.28. The values were 1.0 eV off, and the worst, one each of TiO₂ and ZnO, 2.5 eV. Three changes of channel on silica were 0.95 eV off, against 0.57. Six conduction edges by internal photoemission were from 0.4 eV too low to 1.4 eV too high. These figures are from before hydrogen was tethered to the anions in the melt. The channel's gap, which the barrier for electrons subtracts, is unchecked, as are the density, the permittivity and the bonds.", "properties": {}}, "caveats": ["The barriers rest on the dipoles of the film's faces, which the potential and the assumed amount of hydrogen set, and the standard errors leave that out. The potential feels no long-range field, and nothing keeps a film unpolarised. So a stack's barriers are for the film's middle, between faces whose own can differ by 2 eV. An insulator that is grown on a sheet may meet it quite differently, and its screening of the sheet's gap isn't included.", "A stack has a gap if r²SCAN gives it over 0.3 eV at its one k-point. The others are averaged in, and the mean is unsound if they are the majority.", "By our own rule, a cell is partly crystallised if its cations' strongest Bragg peak is over half a perfect crystal's. Glassy ones have 0.15 to 0.4 of it, and some lie between.", "The hybrid's gaps of these glasses can miss those of real films by about 2 eV either way. Silica's is 9.9 eV against a measured 8.9 (Afanas'ev and Stesmans, 2000).", "The quick quench leaves defects in some films, such as molecules of water, or silicon with under four anions."], "this_stack": {"electron_barrier_ev": 1.679, "hole_barrier_ev": 2.754, "r2scan_gap_at_one_k_point_ev": 2.004}, "mean_of_all_stacks": {"electron_barrier_ev": 1.911, "hole_barrier_ev": 2.522, "percent_with_a_gap": 100.0}, "partly_crystallised": false, "strongest_bragg_peak_of_the_cations": 0.345, "closest_pair_across_without_hydrogen": {"atoms": "Se–O", "angstrom": 3.05}, "hydrogens_on_no_anion": 0, "quench_ps": 14.1, "structure_from_learned_potential": {"lattice_angstrom": [[11.46, 0.0, 0.0], [-5.73, 9.924, 0.0], [0.0, 0.0, 24.616]], "sites_fractional": [["Mo", 0.18, 0.6808, 0.0599], ["Se", 0.8445, 0.3462, 0.9919], ["Se", 0.8442, 0.3465, 0.1264], ["Mo", 0.3453, 0.0139, 0.0595], ["Se", 0.0133, 0.6802, 0.9931], ["Se", 0.0114, 0.6801, 0.1263], ["Mo", 0.1781, 0.1802, 0.0588], ["Se", 0.8451, 0.8473, 0.9917], ["Se", 0.8448, 0.8472, 0.1263], ["Mo", 0.3452, 0.5131, 0.0595], ["Se", 0.0109, 0.1801, 0.9916], ["Se", 0.0114, 0.1801, 0.1261], ["Mo", 0.5117, 0.8474, 0.0598], ["Se", 0.1785, 0.5128, 0.9928], ["Se", 0.1777, 0.513, 0.1264], ["Mo", 0.5109, 0.3464, 0.0587], ["Se", 0.1785, 0.0134, 0.9919], ["Se", 0.1782, 0.0143, 0.1263], ["Mo", 0.6787, 0.6804, 0.0589], ["Se", 0.3444, 0.3474, 0.9918], ["Se", 0.3445, 0.3454, 0.126], ["Mo", 0.8444, 0.0137, 0.059], ["Se", 0.5115, 0.6807, 0.9921], ["Se", 0.5125, 0.6804, 0.1262], ["Mo", 0.6779, 0.1798, 0.0592], ["Se", 0.3464, 0.8483, 0.9931], ["Se", 0.3452, 0.8477, 0.1271], ["Mo", 0.8443, 0.5124, 0.0592], ["Se", 0.5116, 0.1801, 0.9919], ["Se", 0.5116, 0.1808, 0.1265], ["Mo", 0.0119, 0.8477, 0.0592], ["Se", 0.6782, 0.5135, 0.9917], ["Se", 0.6776, 0.513, 0.1261], ["Mo", 0.0106, 0.3462, 0.0592], ["Se", 0.6771, 0.0128, 0.9922], ["Se", 0.6785, 0.0142, 0.1266], ["Hf", 0.6761, 0.7357, 0.7286], ["O", 0.4176, 0.1277, 0.6718], ["Hf", 0.0255, 0.0604, 0.5104], ["Hf", 0.6695, 0.0256, 0.8137], ["O", 0.7246, 0.2468, 0.8271], ["O", 0.0189, 0.0756, 0.6988], ["O", 0.3443, 0.8926, 0.4797], ["O", 0.1034, 0.8644, 0.3827], ["O", 0.2319, 0.1833, 0.5595], ["Hf", 0.4381, 0.7549, 0.6433], ["Hf", 0.5433, 0.0276, 0.5083], ["O", 0.8667, 0.2238, 0.3835], ["O", 0.3958, 0.4115, 0.7568], ["O", 0.4382, 0.1531, 0.514], ["O", 0.5635, 0.3545, 0.6249], ["Hf", 0.005, 0.8743, 0.6813], ["O", 0.7137, 0.2126, 0.5133], ["Hf", 0.8268, 0.0137, 0.3819], ["O", 0.6747, 0.9905, 0.3303], ["O", 0.7743, 0.4553, 0.4933], ["O", 0.8842, 0.8525, 0.5321], ["Hf", 0.8085, 0.6521, 0.5062], ["Hf", 0.785, 0.5184, 0.6493], ["Hf", 0.3589, 0.976, 0.7348], ["Hf", 0.5437, 0.2352, 0.8338], ["O", 0.2293, 0.7052, 0.8824], ["O", 0.3807, 0.1655, 0.4085], ["Hf", 0.328, 0.0775, 0.5923], ["O", 0.4155, 0.9113, 0.6691], ["O", 0.4833, 0.6861, 0.7174], ["O", 0.4023, 0.6771, 0.3202], ["O", 0.9441, 0.058, 0.5898], ["Hf", 0.3527, 0.2671, 0.4788], ["O", 0.3688, 0.546, 0.6334], ["O", 0.7307, 0.9251, 0.7561], ["Hf", 0.5237, 0.3269, 0.362], ["O", 0.0183, 0.1176, 0.3621], ["O", 0.7502, 0.818, 0.3757], ["O", 0.5011, 0.0504, 0.8605], ["O", 0.4794, 0.4136, 0.4284], ["O", 0.6292, 0.9123, 0.5249], ["O", 0.3354, 0.3228, 0.6597], ["O", 0.0777, 0.306, 0.5741], ["Hf", 0.07, 0.2991, 0.3911], ["O", 0.0293, 0.7104, 0.4856], ["O", 0.537, 0.1002, 0.587], ["O", 0.297, 0.8024, 0.7763], ["O", 0.5801, 0.7063, 0.5894], ["O", 0.8035, 0.6416, 0.4213], ["Hf", 0.3469, 0.6913, 0.8283], ["O", 0.6321, 0.5449, 0.6886], ["O", 0.85, 0.1895, 0.7558], ["Hf", 0.3483, 0.4693, 0.3109], ["O", 0.1084, 0.6135, 0.381], ["O", 0.3388, 0.2855, 0.3174], ["O", 0.2382, 0.6423, 0.6734], ["Hf", 0.1284, 0.6514, 0.7329], ["O", 0.1476, 0.8464, 0.7197], ["Hf", 0.9813, 0.3855, 0.6232], ["O", 0.3818, 0.7637, 0.5655], ["O", 0.3745, 0.5454, 0.8603], ["O", 0.0943, 0.539, 0.5643], ["O", 0.6094, 0.0921, 0.4297], ["Hf", 0.4813, 0.4794, 0.8289], ["Hf", 0.7557, 0.89, 0.5822], ["O", 0.8747, 0.7594, 0.7483], ["O", 0.1656, 0.2722, 0.4661], ["Hf", 0.1601, 0.4329, 0.5112], ["O", 0.544, 0.5186, 0.3353], ["O", 0.4924, 0.7155, 0.4272], ["Hf", 0.1984, 0.7332, 0.5335], ["O", 0.2649, 0.6324, 0.4777], ["O", 0.7054, 0.3647, 0.3897], ["O", 0.8761, 0.6821, 0.8789], ["Hf", 0.6221, 0.642, 0.4041], ["O", 0.6388, 0.6607, 0.4891], ["O", 0.8204, 0.1985, 0.6491], ["O", 0.814, 0.3981, 0.5985], ["O", 0.3595, 0.4939, 0.2326], ["O", 0.4836, 0.3399, 0.8757], ["O", 0.8014, 0.0584, 0.8707], ["O", 0.661, 0.4224, 0.7905], ["O", 0.9448, 0.5479, 0.7853], ["O", 0.8041, 0.8492, 0.6622], ["O", 0.5247, 0.1781, 0.3176], ["O", 0.1065, 0.3434, 0.6763], ["Hf", 0.6063, 0.1048, 0.662], ["O", 0.9417, 0.7014, 0.6436], ["Hf", 0.4989, 0.4931, 0.5971], ["Hf", 0.2664, 0.9729, 0.4264], ["O", 0.4156, 0.1713, 0.7712], ["O", 0.1667, 0.0332, 0.4743], ["Hf", 0.1338, 0.1969, 0.6315], ["O", 0.7186, 0.5683, 0.5789], ["O", 0.4989, 0.3862, 0.5324], ["O", 0.89, 0.0521, 0.4613], ["O", 0.3641, 0.8826, 0.3727], ["O", 0.5664, 0.0542, 0.7451], ["O", 0.5303, 0.8419, 0.8346], ["O", 0.9548, 0.4821, 0.6898], ["O", 0.1292, 0.3567, 0.3081], ["Hf", 0.8206, 0.3476, 0.7589], ["Hf", 0.8191, 0.6196, 0.806], ["Hf", 0.4896, 0.3221, 0.7062], ["O", 0.6495, 0.6466, 0.8046], ["O", 0.652, 0.9482, 0.6443], ["Hf", 0.8409, 0.059, 0.6978], ["Hf", 0.7945, 0.3015, 0.4405], ["O", 0.1592, 0.0273, 0.6394], ["O", 0.0062, 0.3846, 0.4576], ["Hf", 0.5453, 0.0394, 0.3535], ["Hf", 0.3046, 0.6778, 0.3934], ["Hf", 0.4772, 0.6966, 0.5095], ["O", 0.2603, 0.4801, 0.3853], ["Hf", 0.9943, 0.6834, 0.4062], ["O", 0.3631, 0.4994, 0.5302], ["O", 0.2113, 0.5456, 0.77], ["Hf", 0.6423, 0.3299, 0.5489], ["O", 0.2278, 0.8886, 0.5764], ["Hf", 0.2901, 0.4821, 0.7065], ["O", 0.6804, 0.3112, 0.7014], ["H", 0.2598, 0.1974, 0.3176], ["H", 0.0795, 0.2902, 0.2808], ["H", 0.3497, 0.5579, 0.2109], ["H", 0.485, 0.7549, 0.3084], ["H", 0.9459, 0.6861, 0.902], ["H", 0.4348, 0.971, 0.879], ["H", 0.1997, 0.6482, 0.914], ["H", 0.8805, 0.1427, 0.8787]]}, "structure_after_r2scan": {"lattice_angstrom": [[11.46, 0.0, 0.0], [-5.73, 9.924, 0.0], [0.0, 0.0, 24.616]], "sites_fractional": [["Mo", 0.1892, 0.6991, 0.0606], ["Se", 0.854, 0.3634, 0.9927], ["Se", 0.8543, 0.3646, 0.128], ["Mo", 0.3551, 0.0318, 0.0608], ["Se", 0.0225, 0.6981, 0.9932], ["Se", 0.0211, 0.6982, 0.1276], ["Mo", 0.1885, 0.1981, 0.0598], ["Se", 0.8545, 0.8649, 0.9923], ["Se", 0.8548, 0.8642, 0.1277], ["Mo", 0.3559, 0.5303, 0.0606], ["Se", 0.0205, 0.1975, 0.9927], ["Se", 0.0217, 0.1975, 0.1278], ["Mo", 0.5218, 0.8646, 0.0611], ["Se", 0.1883, 0.5297, 0.9941], ["Se", 0.1878, 0.5312, 0.1275], ["Mo", 0.5212, 0.3641, 0.0598], ["Se", 0.1888, 0.0314, 0.9925], ["Se", 0.1877, 0.0316, 0.1277], ["Mo", 0.6886, 0.6979, 0.06], ["Se", 0.3551, 0.3649, 0.9922], ["Se", 0.3551, 0.3624, 0.1275], ["Mo", 0.8543, 0.0306, 0.0604], ["Se", 0.5214, 0.6981, 0.9928], ["Se", 0.5228, 0.6975, 0.128], ["Mo", 0.688, 0.1973, 0.0608], ["Se", 0.357, 0.8667, 0.9937], ["Se", 0.3551, 0.8652, 0.1285], ["Mo", 0.8545, 0.5307, 0.0601], ["Se", 0.5221, 0.1974, 0.9929], ["Se", 0.5216, 0.1985, 0.1281], ["Mo", 0.0213, 0.865, 0.0601], ["Se", 0.6876, 0.5307, 0.9923], ["Se", 0.6878, 0.5308, 0.1275], ["Mo", 0.0201, 0.3634, 0.0606], ["Se", 0.6871, 0.0303, 0.9933], ["Se", 0.6886, 0.0312, 0.1285], ["Hf", 0.6717, 0.7261, 0.729], ["O", 0.4165, 0.1203, 0.6724], ["Hf", 0.0221, 0.0591, 0.5107], ["Hf", 0.6724, 0.0232, 0.8132], ["O", 0.7259, 0.2537, 0.8167], ["O", 0.0182, 0.0665, 0.6983], ["O", 0.3407, 0.8872, 0.4787], ["O", 0.1005, 0.862, 0.3828], ["O", 0.2293, 0.1825, 0.5591], ["Hf", 0.4341, 0.7473, 0.6432], ["Hf", 0.54, 0.0225, 0.508], ["O", 0.8635, 0.2223, 0.383], ["O", 0.3871, 0.4024, 0.7563], ["O", 0.4349, 0.1492, 0.5141], ["O", 0.5566, 0.3415, 0.624], ["Hf", 0.0028, 0.8663, 0.6791], ["O", 0.71, 0.2074, 0.5134], ["Hf", 0.8222, 0.0124, 0.3818], ["O", 0.6701, 0.9895, 0.3299], ["O", 0.7745, 0.4523, 0.4934], ["O", 0.8826, 0.8504, 0.5324], ["Hf", 0.8065, 0.649, 0.5066], ["Hf", 0.7832, 0.5144, 0.6488], ["Hf", 0.3558, 0.968, 0.7352], ["Hf", 0.5429, 0.2307, 0.8321], ["O", 0.2403, 0.7107, 0.8836], ["O", 0.3785, 0.1633, 0.4097], ["Hf", 0.3289, 0.078, 0.5925], ["O", 0.4155, 0.9043, 0.6703], ["O", 0.4795, 0.6788, 0.7173], ["O", 0.3993, 0.6764, 0.3216], ["O", 0.9364, 0.055, 0.5915], ["Hf", 0.3502, 0.2664, 0.479], ["O", 0.363, 0.538, 0.6335], ["O", 0.7277, 0.9138, 0.7555], ["Hf", 0.5178, 0.3239, 0.3619], ["O", 0.0134, 0.1154, 0.3617], ["O", 0.7464, 0.8166, 0.3762], ["O", 0.5136, 0.0502, 0.8595], ["O", 0.4758, 0.4127, 0.4288], ["O", 0.6249, 0.9061, 0.5254], ["O", 0.3323, 0.315, 0.6591], ["O", 0.0717, 0.299, 0.5724], ["Hf", 0.0666, 0.2974, 0.3904], ["O", 0.0287, 0.7095, 0.4851], ["O", 0.5334, 0.0913, 0.5867], ["O", 0.2928, 0.7955, 0.7763], ["O", 0.5761, 0.6993, 0.5906], ["O", 0.7996, 0.6388, 0.422], ["Hf", 0.3486, 0.6877, 0.8279], ["O", 0.6221, 0.5367, 0.6843], ["O", 0.86, 0.1693, 0.7624], ["Hf", 0.3452, 0.4696, 0.3118], ["O", 0.1071, 0.6128, 0.3827], ["O", 0.3317, 0.2834, 0.3201], ["O", 0.2363, 0.6377, 0.6734], ["Hf", 0.1254, 0.6456, 0.7326], ["O", 0.1458, 0.8411, 0.7182], ["Hf", 0.9828, 0.385, 0.6208], ["O", 0.3786, 0.7575, 0.5659], ["O", 0.3749, 0.5411, 0.8582], ["O", 0.0937, 0.5361, 0.5643], ["O", 0.6071, 0.0864, 0.4298], ["Hf", 0.4798, 0.4706, 0.8276], ["Hf", 0.7514, 0.8839, 0.582], ["O", 0.8668, 0.7346, 0.7438], ["O", 0.1629, 0.2697, 0.465], ["Hf", 0.1581, 0.4294, 0.5103], ["O", 0.5413, 0.5159, 0.3357], ["O", 0.4894, 0.7116, 0.4282], ["Hf", 0.1978, 0.7317, 0.5331], ["O", 0.2627, 0.6288, 0.4782], ["O", 0.6984, 0.3582, 0.3907], ["O", 0.866, 0.6557, 0.8748], ["Hf", 0.6197, 0.6401, 0.4045], ["O", 0.6374, 0.6582, 0.4899], ["O", 0.8195, 0.2058, 0.6629], ["O", 0.8098, 0.3892, 0.5988], ["O", 0.3546, 0.4973, 0.2342], ["O", 0.477, 0.3292, 0.8752], ["O", 0.7976, 0.058, 0.8726], ["O", 0.6275, 0.4146, 0.7876], ["O", 0.9333, 0.5262, 0.7803], ["O", 0.8013, 0.843, 0.6624], ["O", 0.5195, 0.1776, 0.3167], ["O", 0.1022, 0.3377, 0.6753], ["Hf", 0.6021, 0.099, 0.662], ["O", 0.9406, 0.6977, 0.6386], ["Hf", 0.4945, 0.4846, 0.5991], ["Hf", 0.2625, 0.9708, 0.4267], ["O", 0.4101, 0.1592, 0.7714], ["O", 0.1617, 0.0294, 0.475], ["Hf", 0.1312, 0.1916, 0.6312], ["O", 0.7153, 0.5591, 0.5785], ["O", 0.4977, 0.3838, 0.5323], ["O", 0.8859, 0.0497, 0.4617], ["O", 0.3625, 0.8832, 0.3728], ["O", 0.57, 0.0512, 0.7441], ["O", 0.5314, 0.8377, 0.8323], ["O", 0.9589, 0.4843, 0.6854], ["O", 0.1263, 0.3547, 0.3078], ["Hf", 0.8336, 0.3259, 0.7478], ["Hf", 0.8078, 0.596, 0.8021], ["Hf", 0.4882, 0.3155, 0.7075], ["O", 0.648, 0.6425, 0.8038], ["O", 0.655, 0.9495, 0.643], ["Hf", 0.8389, 0.0473, 0.6983], ["Hf", 0.7911, 0.298, 0.4409], ["O", 0.1552, 0.0206, 0.6367], ["O", 0.0028, 0.3812, 0.4578], ["Hf", 0.5427, 0.0404, 0.353], ["Hf", 0.3037, 0.6793, 0.3944], ["Hf", 0.4744, 0.69, 0.5101], ["O", 0.2569, 0.48, 0.3854], ["Hf", 0.9906, 0.6814, 0.4059], ["O", 0.3588, 0.4928, 0.5302], ["O", 0.2063, 0.5394, 0.7696], ["Hf", 0.6399, 0.3265, 0.5485], ["O", 0.2341, 0.889, 0.5761], ["Hf", 0.286, 0.4752, 0.707], ["O", 0.6805, 0.3144, 0.7023], ["H", 0.2514, 0.1962, 0.3183], ["H", 0.0787, 0.2878, 0.2802], ["H", 0.3173, 0.5364, 0.2102], ["H", 0.4772, 0.753, 0.306], ["H", 0.9368, 0.6704, 0.8998], ["H", 0.4505, 0.9703, 0.879], ["H", 0.212, 0.656, 0.916], ["H", 0.8855, 0.1332, 0.8798]]}, "definitions": "The barrier for holes is the channel's valence edge less the insulator's, and that for electrons is the insulator's conduction edge less the channel's. By our own rule, the glass's valence edge passes over one filled level for every 20 anions, which in oxides usually puts it 0.2 to 0.7 eV under the highest, and with nitrogen can put it further. Its conduction edge passes over up to as many empty levels that are spread over fewer than ten atoms.", "run_times": ["r²SCAN and HSE06 on the channel in our DFT code, 2 runs (3 to 12 atoms): 10 to 58 s each on 16 vCPUs (AMD EPYC).", "melt, quench and vibrations of the glass with PET-MAD, 6 runs (99 atoms): 858 to 1,550 s each on 4 vCPUs (AMD EPYC, Intel Xeon).", "r²SCAN relaxation of the glass in our DFT code, 6 runs (99 atoms): 121 to 575 s each on 16 vCPUs (AMD EPYC, Intel Xeon).", "levels of the glass in our DFT code, once with HSE06 and twice with dielectric-dependent PBE0, 6 runs (99 atoms): 457 to 883 s each on 16 vCPUs (AMD EPYC, Intel Xeon).", "melt and quench of the film with PET-MAD, 16 runs (129 atoms): 1,407 to 2,046 s each on 4 vCPUs (AMD EPYC, Intel Xeon).", "relaxation of the sheet on the film with PET-MAD and D3, 16 runs (165 atoms): 597 to 823 s each on 4 vCPUs (AMD EPYC).", "r²SCAN+rVV10 relaxation of the stack in our DFT code, 16 runs (165 atoms): 107 to 408 s each on 16 vCPUs (AMD EPYC, Intel Xeon)."]}